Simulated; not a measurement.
{"formula": "RhAu2Zn", "space_group": "P4/mmm", "property": "Mössbauer parameters", "of": {"nucleus": "197Au"}, "method": {"name": "r²SCAN", "program": "dft", "known_error": "Those of linear gold(I) were 11 to 38% too small, and those of square-planar gold(III) up to 1.9 mm/s off, most of all where the measured one is near zero."}, "notes": ["Spin–orbit coupling is left out, which can move the gradients at and beside Au. In our tests it moved some heavy elements' by next to nothing, and Bi's in Bi₂Se₃ by over half."], "values": {"sites": {"Au": {"isomer_shift_mm_per_s": null, "quadrupole_splitting_mm_per_s": 1.38, "Vzz_1e21_V_per_m2": 12.2, "asymmetry": 0.63, "Vzz_axis": "at right angles to c"}}}, "structure": {"cell": {"a": 3.914, "c": 4.058}, "sites": [["Rh", "1a", 0, 0, 0], ["Au", "2e", 0, 0.5, 0.5], ["Zn", "1c", 0.5, 0.5, 0]], "relaxed_in": "r²SCAN", "starting_structure": "a calculated one from the Alexandria database"}, "ground_state": {"method": "r²SCAN", "program": "dft", "energy_above_hull_meV_per_atom": 74, "magnetic_order": "none"}, "notes_on_the_results": {"notes": ["The parameters are for atoms at rest. Velocities are for the γ ray of 77.3 keV. The splitting has the sign of eQVzz, for the ground level's tabulated quadrupole moment Q of +547 mb (Stone, IAEA, INDC(NDS)-0833, 2021).", "At Au the isomer shift comes out as +1.32 mm/s.", "By Löwdin's projections in the DFT code, Au's d orbitals hold 9.72 electrons, and dxy + dx²−y² − (dxz + dyz)/2 − dz² is −0.04, with z along the axis of Vzz. These counts move charge from anions to cations, so they compare only between sites with like neighbours, and to about 0.03 electron. A positive imbalance makes Vzz more positive, but uneven p orbitals, which aren't counted, often outweigh it.", "The isomer shift is against a source in Pt, from the density at the nucleus by a straight line that is fitted to the measured shifts of 12 sites. It misses those by nearly a fifth of their range, so the shift isn't given as a value."]}, "run_times": {"this_property": ["r²SCAN single point with electric field gradients (4 atoms, 16,000 k-points): 2.0 min on 4 vCPUs (Intel Xeon).", "r²SCAN single point with electric field gradients on a coarser k-mesh as a check (4 atoms, 6,300 k-points): 42 s on 4 vCPUs (Intel Xeon).", "r²SCAN single point (4 atoms, 3,168 k-points): 13 s on 4 vCPUs (AMD EPYC).", "Together these used 12 vCPU-minutes."]}}